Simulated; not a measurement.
{"formula": "MnC6H2O4N2·2H2O", "space_group": "P-1", "property": "orbital make-up of the electronic states", "method": {"name": "r²SCAN+rVV10, with Löwdin's projections of the states", "program": "our DFT code", "known_error": "In our tests on 61 crystals, our DFT code and VASP agreed within 0.05 eV on a centre and 1 point on a share nine times in ten, but another choice of orbitals often changes a share by 10 to 60% of itself, and typically moves a centre by 0.1 eV, or by 0.3 for an early metal's d and 0.7 for a metal's p."}, "notes": ["Our DFT code projects the states on free atoms' orbitals, made orthogonal by Löwdin's method, and our own script averages over energy, so counts and shares are approximate.", "A shell's centre is the mean energy of the middle 80% of its filled states, over all its element's atoms, and its marks are the means around their 10% and 90% points. Its count includes its share of the bonds, so a formally empty shell has one too.", "Energies are from the valence-band top, and states are counted down to −12 eV. A shell may have gaps between its marks, so its centre is a mean and needn't be a level. Weight in a distant band can pull a mark far out, and the centre too.", "The shares of the highest filled and the lowest empty state are means over any states that are degenerate with them. Those within 0.3 eV can differ, since a flatter band nearby can outweigh that state.", "The rest of the states lies in shells that aren't named, such as most elements' outer s, or in no orbital, as between the atoms. Most metals' empty p shells aren't projected on, so their neighbours' counts and shares take in part of that weight.", "The remaining notes are on the crystal's structure and ground state.", "Without a U, the gap in r²SCAN+rVV10 of a compound with moments on an open d shell can be several times too narrow.", "r²SCAN+rVV10 can choose the wrong magnetic order, or give one to a crystal that really has none."], "caution": "Some of these results are doubtful; see the notes after them.", "values": {"filled_shells": {"Mn 3d": {"electrons_per_atom": 5.2, "centre_eV": -1.81, "lower_mark_eV": -4.8, "upper_mark_eV": -0.1}, "C 2p": {"electrons_per_atom": 2.1, "centre_eV": -6.96, "lower_mark_eV": -10.5, "upper_mark_eV": -3.0}, "O 2p": {"electrons_per_atom": 4.8, "centre_eV": -5.01, "lower_mark_eV": -9.1, "upper_mark_eV": -2.5}, "N 2p": {"electrons_per_atom": 3.3, "centre_eV": -5.95, "lower_mark_eV": -10.0, "upper_mark_eV": -3.2}, "H 1s": {"electrons_per_atom": 0.4, "centre_eV": -8.26, "lower_mark_eV": -10.4, "upper_mark_eV": -5.1}}, "shares_within_0.3_eV_of_the_valence_band_top_percent": {"Mn 3d": 64, "O 2p": 19, "N 2p": 8, "C 2p": 2, "H 1s": 1, "the rest": 6}, "shares_within_0.3_eV_of_the_conduction_band_bottom_percent": {"C 2p": 40, "N 2p": 40, "O 2p": 14, "Mn 3d": 2, "the rest": 3}, "shares_of_the_highest_filled_state_percent": {"Mn 3d": 65, "O 2p": 30, "the rest": 4}, "shares_of_the_lowest_empty_state_percent": {"C 2p": 41, "N 2p": 39, "O 2p": 16, "H 1s": 1, "the rest": 4}}, "structure": {"cell": {"a": 4.892, "b": 6.432, "c": 7.274, "alpha": 101.4, "beta": 102.89, "gamma": 111.92}, "sites": [["Mn", "1a", 0, 0, 0], ["C", "2i", 0.0946, 0.8747, 0.3823], ["C", "2i", 0.1034, 0.8559, 0.5707], ["C", "2i", 0.216, 0.7414, 0.2531], ["O", "2i", 0.194, 0.7683, 0.0827], ["O", "2i", 0.3339, 0.6225, 0.3245], ["O", "2i", 0.455, 0.2949, 0.1326], ["N", "2i", 0.01, 0.9823, 0.6878], ["H", "2i", 0.193, 0.7423, 0.6275], ["H", "2i", 0.4025, 0.6819, 0.9457], ["H", "2i", 0.4419, 0.4411, 0.1945]], "relaxed_in": "r²SCAN+rVV10", "starting_structure": "a measured one from the Crystallography Open Database"}, "ground_state": {"method": "r²SCAN+rVV10", "program": "our DFT code", "energy_above_hull_meV_per_atom": 161, "magnetic_order": "antiferromagnetic"}, "notes_on_the_results": {"notes": ["What a shell has below the lowest energy that is counted, as in the 2s bands of N, O and F, is left out, so its count can be short. That limit may run through a band here, so the marks and centres of C 2p and H 1s may depend on it.", "The remaining notes are on the crystal's structure and ground state.", "Its volume ends 7% smaller than in the measured structure from which it began. The calculation leaves out thermal and zero-point expansion."]}, "run_times": {"this_property": ["Our DFT code, r²SCAN+rVV10 single point with density of states (42 atoms, 100 k-points, 630-point k-mesh for the density of states, spin-polarised): 6.4 min on 16 vCPUs (AMD EPYC)."]}}